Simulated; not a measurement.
{"formula": "RbScCr2O8", "space_group": "C2/m", "property": "Seebeck coefficient against doping and temperature", "of": {"carriers": "holes"}, "method": {"name": "Boltzmann equation at a constant relaxation time, on r²SCAN's bands with spin–orbit coupling", "program": "The DFT code and BoltzTraP2 26.3.1", "known_error": "In our only tests with gaps over 1 eV in r²SCAN, on three oxides and TiCoSb, whose gaps reach 2.2 eV, it fell short of all 14 measured coefficients, typically by a third. Our checks add no k-points between the lines that a note describes, so a value can occasionally be off by several times what they show, above all where many bands cross near an edge, as in a supercell."}, "notes": ["Each mass is that of one parabolic band with as many holes and the same conductivity or Seebeck coefficient.", "The values without an axis are for grains of all orientations side by side. In so low a symmetry the axes are the conductivity's principal ones, which are found anew at each doping and temperature.", "While one sign of carrier conducts, the coefficient depends on how the relaxation time changes with energy, and not on its length. The second set of values has scattering in proportion to the density of states, which in doped crystals missed measurements by more, nearly always falling short, and sometimes had the wrong sign.", "Doping only moves the Fermi level in the static crystal's bands, which is crude at 10²¹ per cm³. Phonon drag and polarons are left out, and whether the crystal can be so doped or so heated isn't calculated.", "The remaining notes are on the crystal's structure and ground state.", "In a chromate or an alkali metal's vanadate, the gap in r²SCAN can be too wide, as four were by 15 to 23% in our tests."], "caution": "Some of these results are doubtful; see the notes after them.", "structure": {"cell": {"a": 9.052, "b": 5.607, "c": 8.099, "beta": 94.37}, "sites": [["Rb", "2a", 0, 0, 0], ["Sc", "2c", 0, 0, 0.5], ["Cr", "4i", 0.3697, 0, 0.7087], ["O", "4i", 0.225, 0, 0.5742], ["O", "4i", 0.3201, 0, 0.8938], ["O", "8j", 0.0299, 0.2576, 0.3187]], "relaxed_in": "r²SCAN", "starting_structure": "a calculated one from the Materials Cloud three-dimensional crystals database, as copied in the data set Massive Atomic Diversity"}, "values": {"net_doping_per_cm3": [1e+18, 1e+19, 1e+20, 1e+21], "seebeck_coefficient_microvolt_per_K": {"300 K": [684, 485, 289, 110], "600 K": [759, 560, 363, 170], "900 K": [802, 604, 406, 210]}, "seebeck_coefficient_with_scattering_by_density_of_states_microvolt_per_K": {"300 K": [644, 446, 251, 72], "600 K": [716, 517, 319, 126], "900 K": [760, 562, 363, 167]}, "seebeck_coefficient_by_axis_microvolt_per_K": {"best conducting": {"300 K": [687, 489, 292, 111], "600 K": [759, 561, 363, 170], "900 K": [799, 600, 402, 206]}, "second": {"300 K": [672, 474, 278, 102], "600 K": [752, 554, 356, 166], "900 K": [804, 606, 408, 215]}, "third": {"300 K": [681, 482, 286, 114], "600 K": [771, 572, 375, 188], "900 K": [835, 637, 439, 248]}}, "conductivity_over_relaxation_time_1e18_per_ohm_m_s": {"300 K": [0.0076, 0.076, 0.75, 6.6], "600 K": [0.0058, 0.058, 0.57, 5.1], "900 K": [0.0041, 0.041, 0.41, 3.7]}, "conductivity_over_relaxation_time_by_axis_1e18_per_ohm_m_s": {"best conducting": {"300 K": [0.017, 0.17, 1.6, 15], "600 K": [0.013, 0.13, 1.3, 11], "900 K": [0.0091, 0.091, 0.9, 8.2]}, "second": {"300 K": [0.0048, 0.048, 0.47, 3.8], "600 K": [0.0034, 0.034, 0.33, 2.9], "900 K": [0.0024, 0.024, 0.24, 2.1]}, "third": {"300 K": [0.0015, 0.015, 0.15, 1.2], "600 K": [0.0011, 0.011, 0.11, 1.0], "900 K": [0.00091, 0.0091, 0.09, 0.85]}}, "fermi_level_below_the_valence_band_top_eV": {"300 K": [-0.15, -0.09, -0.02, 0.06], "600 K": [-0.35, -0.23, -0.11, 0.03], "900 K": [-0.58, -0.4, -0.22, -0.03]}, "conductivity_mass_in_electron_masses": {"300 K": [3.7, 3.7, 3.8, 4.3], "600 K": [4.9, 4.9, 5.0, 5.5], "900 K": [6.8, 6.8, 6.9, 7.6]}, "seebeck_mass_in_electron_masses": {"300 K": [4.4, 4.4, 4.3, 4.0], "600 K": [3.9, 3.9, 3.9, 3.7], "900 K": [3.6, 3.6, 3.6, 3.5]}, "highest_power_factor_over_relaxation_time_1e10_W_per_m_K2_s": {"300 K": 8.9, "600 K": 15, "900 K": 16}, "doping_at_that_power_factor_per_cm3": {"300 K": 5e+20, "600 K": 9e+20, "900 K": 1e+21}, "seebeck_coefficient_at_that_power_factor_microvolt_per_K": {"300 K": 165, "600 K": 179, "900 K": 210}, "gap_of_these_bands_eV": 2.71}, "ground_state": {"method": "r²SCAN", "program": "dft", "energy_above_hull_meV_per_atom": 0, "magnetic_order": "none"}, "notes_on_the_results": {"notes": ["The bands have a gap of 2.71 eV, against a gap of 2.72 eV without spin–orbit coupling.", "Within 0.3 eV of their top, the valence bands have maxima at the zone-boundary point k = (0, 0, 0.5) (one valley) and at Γ (one valley, 0.14 eV lower). Here k is in the reciprocal axes of the conventional cell. Valleys with a barrier of under 15 meV between them count as one. Where two bands cross, the interpolation can make the crossing look like a valley.", "The sums count the calculated bands' states within 1.2 eV of the band edges, with BoltzTraP2's limit on the Fermi function's argument (fd._FD_XMAX) set to 60. For the second set, our script finds the mean squared velocity at each energy in bins of 0.005 meV, on up to eight randomly shifted k-meshes.", "BoltzTraP2 interpolated the bands from 353 k-points that symmetry leaves distinct, and misses further points near the edges by about 1 meV. The crystal's lattice planes lie up to 8.1 Å apart, so each k-point near a band edge was put on a line of 12 across the zone, at right angles to those planes. As a check, the sums were repeated with lines of half as many, and with a Fourier series that is smoother from one line to the next, each time with other random shifts. That changes the given tables of Seebeck coefficients and conductivities by 1% or less, with a coefficient's size taken as at least 86 μV/K and at most 500.", "The highest power factor is sought among the dopings of 10¹⁷ to 10²¹ per cm³ that give the coefficient the carriers' own sign, and leave the Fermi level within 0.5 eV of the gap. At 900 K it is still rising at one of those limits."]}, "run_times": {"this_property": ["r²SCAN+SOC single point with band energies, 2 runs (12 atoms, 48 k-points): 13 s (bands at 69 k-points) and 17 s (bands at 59 k-points) on 16 vCPUs (AMD EPYC).", "r²SCAN+SOC single point with band energies, 2 runs (12 atoms, 48 k-points): 2.9 min (bands at 129 k-points) and 4.6 min (bands at 130 k-points) on 4 vCPUs (Intel Xeon).", "BoltzTraP2, band interpolation and Boltzmann transport, 3 runs (12 atoms, 11 bands): from 19 s (353 irreducible k-points) to 27 s (181 irreducible k-points) on 4 vCPUs (AMD EPYC), summing to 72 s.", "BoltzTraP2, band interpolation and search for valleys (12 atoms, 11 bands, 100 irreducible k-points): 2 s on 4 vCPUs (AMD EPYC).", "Together these used 43 vCPU-minutes."]}}